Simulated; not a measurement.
{"film": "amorphous In–Ga oxide (In:Ga = 1:2)", "defect": "an oxygen vacancy", "method": "Plane-wave PAW DFT in VASP 6.6.1, with the potentials In_d, Ga_d_GW, Zn, O and H, at 450 eV, in a periodic amorphous cell of about 72 metal atoms, made self-consistent at the one k-point (¼, ¼, ¼). Each run begins with a rough one in PBEsol, which in a charged cell gives a BRMIX warning, as it starts from neutral atoms. Every run is a single point at a structure that r²SCAN relaxed in our DFT code, in a cell that a learned potential had quenched. A defect's structure is a minimum from a search about one site. It needn't be the lowest there, nor its charge the stable one. The cell has one defect for about 100 O, and a uniform background cancels any charge. Its O are matched to the perfect film's by the least movement, which also names any vacant site, and a distance from the defect is from the nearest of that site and its H. r²SCAN and LAK are meta-GGAs, and HSE06 is a screened hybrid. A shift is a core electron's binding energy, as XPS sees it, less its element's mean in the perfect cell. An initial-state shift has no hole, and is that of the depth of r²SCAN's 1s level, for the metals too. A shift with the hole comes from the cost in total energy of taking an electron from one atom's O 1s, In 3d, Ga 2p or Zn 2p shell and out of the cell, while the valence electrons relax, without spin, and the atoms and the other core electrons are held. That cost less the 1s level's depth is set against its mean over eight O, or two atoms of that metal, drawn at random from the perfect cell, and the difference is added to the initial-state shift. A defect's cell is aligned with the perfect one on the levels of the half of the atoms that lie furthest from the defect. The atoms described are any hydroxyl's O, the nearest metal to any H on metal and, where electrons are trapped, the nearby metal or pair of metals whose spheres gain most s electrons in r²SCAN. Beside an H, those must also match the metals that hold the electrons in our DFT code. If that leaves no O or no metal, the most changed one is added, which is that within 4 Å whose 1s level the defect moves most, up or down. In, Ga and Zn count as bonded to O within 2.65, 2.35 and 2.5 Å, and to H within 2.45, 2.2 and 2.25, and H to O within 1.3.", "film's_making": "The film is modelled by 8 cubic, periodic and stoichiometric cells of 180 atoms, with no surface and no hydrogen of their own. A learned potential cooled each from a melt, at 10 K/ps from 1,900 to 700 K, at no pressure. r²SCAN relaxed the cells to zero pressure, though a cube keeps a shear stress of about 1 GPa, and aged them: it put a vacancy (neutral, and +2) or a proton at each O, or a hydride beside each metal atom, relaxed, undid that and relaxed again, and kept any form that was over 0.04 eV lower with no O–O or metal–metal bond. A wider search can still find lower ones. A sputtered or ALD film isn't made so, and its structure may differ.", "known_errors": "An initial-state shift can have the wrong sign beside a defect: in our first 450 or so defects, r²SCAN's hole added 0.4 to 1.0 eV at a hydroxyl, and took 0.3 to 1.0 eV from a metal with trapped electrons, 0.2 ± 0.1 from a hydride's metal and 0.1 ± 0.2 from an O beside a vacancy. Beside a charged defect that was alone, with no free carriers, the shifts would be roughly 0.2 eV higher for each positive charge and lower for each negative one, which can be 100% of them, and that isn't added. The few drawn atoms leave the zero of the shifts with a hole unsure by about 0.04 eV, or 8% of a shift of 0.5 eV. In five defects' cells, a cutoff of 600 eV or four k-points moved r²SCAN's shifts by at most 0.01 eV, or 2% of their mean size. Between gases, such shifts were within about 5% of those of PySCF with all electrons, though each metal had only two or three gases. No larger cell was tried, and no second code has repeated a film.", "lab_check": "Against hydroxyls' measured O 1s shifts in eight crystalline hydroxides and oxyhydroxides, r²SCAN's were 14% (0.16 eV) off on average, mostly too small, which passes our bar of 25%. LAK's and HSE06's were 12% off. In amorphous InGaZnO₄, ZnGa₂O₄ and ZnAl₂O₄, seven separations of O 1s from a metal's line, less the same in that metal's own oxide, were 92% (0.23 eV) off in r²SCAN, which misses that bar, though the sources themselves scatter by 0.1 to 0.3 eV. The shifts of metal–metal bonds in GaSe and InSe had the right sign and were 33% too small, but are too few for a test. No shift at a vacancy or a hydride was checked.", "series": "XPS shifts: oxygen vacancies in amorphous In–Ga oxide (In:Ga = 1:2)", "cell": {"name": "cell 2, site 131, from a later search", "atoms_with_no_defect": "In24 Ga48 O108", "side_Å": 13.1, "film's_density_g/cm³": 5.82}, "charge": "+2", "metals_about_the_vacant_site_in_the_perfect_film": "Ga2", "atoms_within_4_Å_of_the_defect_or_described_below,_by_their_numbers_in_this_cell,_xyz_in_Å": "the vacant site: 0.00 0.00 0.00; O 115: -1.14 0.86 0.67; Ga 64: -1.20 0.94 -1.15; O 81: 1.19 -0.09 2.08; O 76: -0.79 -0.31 -2.42; Ga 37: -0.28 -2.60 0.59; Ga 36: 1.88 1.43 1.42; In 5: -0.79 -0.09 2.66; O 100: -1.51 -1.82 1.70; O 108: 2.73 1.10 -0.18; O 130: -0.64 -2.72 -1.18; O 142: -0.39 2.44 -1.80; O 149: 0.82 2.86 0.73; Ga 58: -0.95 2.65 1.26; O 169: 1.37 -2.76 1.30; O 120: -3.03 1.13 -1.31; O 78: 1.86 -1.27 -2.84; Ga 24: 0.63 0.19 -3.59; Ga 40: -1.80 -1.98 -2.71; O 175: -0.93 2.13 3.03; In 21: 3.45 -0.20 -1.81; In 10: 1.61 3.03 -2.02", "atoms": [{"line": "O 1s of atom 149", "is": "the most changed O within 4 Å", "neighbours_(and_how_many_O_each_metal_has)": "Ga at 1.86 Å (4 O), Ga at 1.87 Å (5 O), Ga at 1.91 Å (4 O)", "from_the_defect_Å": 3.06, "in_the_perfect_film": "Ga at 1.87 Å (4 O), Ga at 1.91 Å (4 O), Ga at 1.93 Å (4 O)", "moved_from_there_Å": 0.35, "initial-state_shift_in_r²SCAN_eV": 0.35, "of_which_the_change_from_the_perfect_film_eV": -0.34, "shift_with_the_hole_eV": {"r²SCAN": 0.53, "LAK": 0.55, "HSE06": 0.54}}, {"line": "Ga 2p of atom 37", "is": "the most changed metal within 4 Å", "neighbours": "O at 1.80, 1.81, 1.83 and 1.93 Å; nearest metal Ga at 2.82 Å", "from_the_defect_Å": 2.68, "in_the_perfect_film": "O at 1.83, 1.83, 1.85 and 1.87 Å; nearest metal In at 3.00 Å", "moved_from_there_Å": 0.85, "initial-state_shift_in_r²SCAN_eV": 0.01, "of_which_the_change_from_the_perfect_film_eV": 0.3, "shift_with_the_hole_eV": {"r²SCAN": 0.05, "LAK": -0.02, "HSE06": 0.04}}], "other_atoms_within_4_Å": {"columns": "the atom (and its neighbours), its distance from the defect in Å, its initial-state shift in r²SCAN, and the change in that from the perfect film, in eV", "rows": ["O 115 (InGa2, was In2Ga) 1.58 -0.20 -0.09", "Ga 64 (4 O) 1.91 -0.34 0.10", "O 81 (In2Ga) 2.40 -0.45 -0.13", "O 76 (Ga3) 2.57 -0.14 0.26", "Ga 36 (4 O) 2.76 -0.26 -0.19", "In 5 (6 O, was 5 O) 2.77 -0.20 -0.14", "O 100 (InGa2) 2.91 0.13 0.12", "O 108 (InGa2) 2.95 0.00 -0.20", "O 130 (In2Ga2) 3.03 0.21 0.09", "O 142 (InGa2) 3.06 -0.10 0.06", "Ga 58 (5 O, was 4 O) 3.08 0.01 -0.18", "O 169 (InGa2) 3.34 -0.09 0.20", "O 120 (Ga3) 3.49 0.18 -0.06", "O 78 (In3Ga) 3.62 -0.39 -0.01", "Ga 24 (5 O) 3.65 0.00 -0.02", "Ga 40 (6 O) 3.81 -0.23 0.18", "O 175 (InGa2, was Ga3) 3.82 0.16 -0.06", "In 21 (6 O) 3.90 0.39 -0.13", "In 10 (5 O) 3.99 0.39 -0.04"]}, "initial-state_shifts_in_r²SCAN_of_the_cell's_107_O": {"mean_change_from_the_perfect_film_of_the_12_within_4_Å_eV": -0.01, "greatest_eV": {"here": 0.98, "at_the_same_sites_in_the_perfect_film": 0.82}, "number_over_+0.8_eV": {"here": 4, "at_the_same_sites_in_the_perfect_film": 1}}, "rough_addition_to_the_shifts_beside_the_defect_if_it_were_alone,_with_no_background_or_free_carriers,_as_a_point_charge_in_the_film's_calculated_static_permittivity_eV": 0.4, "mean_seconds_for_one_hole_on_16_vCPUs,_with_the_last_two_starting_from_r²SCAN's_orbitals": {"the start in PBEsol": 382, "r²SCAN": 612, "LAK": 723, "HSE06": 2897}, "run_times": ["r²SCAN ground state, with core levels and field gradients, in VASP, 2 runs (179 to 180 atoms): 584 to 780 s each on 16 vCPUs (AMD EPYC).", "single points with a core hole in r²SCAN, then LAK, then HSE06, in VASP, 2 runs (179 atoms): 3,254 to 5,978 s each on 16 vCPUs (AMD EPYC).", "LAK ground state, with core levels and field gradients, in VASP (179 atoms): 413 s on 16 vCPUs (AMD EPYC).", "HSE06 ground state, with core levels and field gradients, in VASP (179 atoms): 4,983 s on 16 vCPUs (AMD EPYC)."]}